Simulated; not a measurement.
{"formula": "Zr4Rh3Au", "space_group": "Imm2", "property": "relaxed structure and formation energy", "method": {"name": "r²SCAN", "program": "our DFT code", "known_error": "On alloys and other crystals with few anions or none in our tests, it missed measured formation enthalpies by 0.05 eV per atom and volumes by 1.5% on average. Its competing phases and elements may have used any of our builds. Put on one zero, their energies agreed within 0.13 meV per atom in nine of ten, but about one magnetic run in fifty ended in another state."}, "notes": ["A learned potential took the relaxation's first steps, and DFT finished it. No distortion of lower symmetry was looked for, except any that an order of spins or orbitals brings, so the crystal may be unstable against one.", "The values with spin–orbit coupling rest on a further run, with no atom moved. All the others leave it out. In our tests on six compounds, our DFT code and VASP differed by 0.01 eV per atom on average in the coupling's effect on the formation energy.", "The hull is built from a list of measured and predicted phases of these elements, in the same method. Most of those were relaxed by a learned potential and then loosely by DFT, which in a few left the potential's cell as it was.", "In our tests the cohesive energies of 22 transition metals missed by 0.4 eV per atom on average, and a compound carries its elements' errors in proportion.", "The states at the Fermi level are averaged over about 0.1 eV.", "A label such as Zr1 counts that element's sites, in the structure's order.", "The formation energy is relative to ω-Zr (lower in r²SCAN than its usual form), fcc Rh and fcc Au.", "Our list of phases has no other structure of this formula, so none was compared."], "structure": {"cell": {"a": 3.347, "b": 8.673, "c": 10.304}, "sites": [["Zr", "2a", 0, 0, 0], ["Zr", "2b", 0, 0.5, 0.0115], ["Zr", "4d", 0, 0.2614, 0.2896], ["Rh", "2a", 0, 0, 0.7377], ["Rh", "4d", 0, 0.2507, 0.5513], ["Au", "2b", 0, 0.5, 0.7346]], "relaxed_in": "r²SCAN", "before_relaxation": {"source": "a guess, made by putting other elements into another crystal's structure, and relaxing or resizing it with learned potentials", "space_group": "Imm2", "cell": {"a": 3.312, "b": 8.843, "c": 10.209}, "sites": [["Zr", "2a", 0, 0, 0], ["Zr", "2b", 0, 0.5, 0.012], ["Zr", "4d", 0, 0.2607, 0.2892], ["Rh", "2a", 0, 0, 0.7377], ["Rh", "4d", 0, 0.2507, 0.553], ["Au", "2b", 0, 0.5, 0.7342]]}}, "values": {"formation_energy_eV_per_atom": -0.806, "energy_above_hull_meV_per_atom": 0, "cohesive_energy_eV_per_atom": 6.12, "band_gap_eV": 0.0, "states_at_fermi_level_per_eV_per_atom": 0.81, "unenhanced_sommerfeld_coefficient_mJ_per_K2_per_mol_of_atoms": 1.92, "density_g_per_cm3": 9.67, "volume_Å3_per_atom": 18.7, "magnetic_order": "none", "formation_energy_with_spin_orbit_eV_per_atom": -0.818, "band_gap_with_spin_orbit_eV": 0.0, "states_at_fermi_level_with_spin_orbit_per_eV_per_atom": 0.79, "dimensions_of_bonding": 3, "is_polar": true, "nearest_neighbours_Å": {"Zr–Rh": 2.7, "Zr–Au": 2.85}, "neighbours": {"Zr1": "5 Rh (1 at 2.70 and 4 at 2.78 Å), 2 Au at 2.94 Å and 6 Zr (2 at 3.35 and 4 at 3.43 Å)", "Zr2": "6 Rh (4 at 2.77 and 2 at 2.87 Å), 1 Au at 2.85 Å and 8 Zr (2 at 3.35, 2 at 3.53 and 4 at 3.63 Å)", "Zr3": "5 Rh (1 at 2.70, 2 at 2.71 and 2 at 2.97 Å), 2 Au at 2.87 Å and 7 Zr at 3.35 to 3.63 Å", "Rh1": "7 Zr (1 at 2.70, 4 at 2.71 and 2 at 2.87 Å) and 2 Rh at 2.90 Å", "Rh2": "7 Zr at 2.70 to 2.97 Å, 1 Au at 2.87 Å and 1 Rh at 2.90 Å", "Au": "7 Zr (1 at 2.85, 4 at 2.87 and 2 at 2.94 Å), 2 Rh at 2.87 Å and 2 Au at 3.35 Å"}, "lowest_mixture_of_other_formulas": [{"formula": "ZrRh", "space_group": "Pnma", "share_of_atoms": 0.75, "formation_energy_eV_per_atom": -0.871, "structure_is_from": "the Materials Project"}, {"formula": "ZrAu", "space_group": "P4/nmm", "share_of_atoms": 0.25, "formation_energy_eV_per_atom": -0.599, "structure_is_by_analogy": true}], "energy_above_that_mixture_meV_per_atom": -3}, "notes_on_the_results": {"notes": ["The relaxed crystal is itself among the listed phases, one built by analogy with a form of Th₄Rh₃Au.", "No lower state came from starting with parallel or opposed spins."]}, "run_times": {"relaxation_and_ground_state": ["The learned potential PET-MAD, first guess at the structure, which DFT may not use (8 atoms): 16 s on 4 vCPUs (AMD EPYC).", "Our DFT code, r²SCAN single point, 11 runs (8 atoms): from 13 s (216 k-points, light settings) to 33 s (640 k-points) on 4 vCPUs (AMD EPYC), summing to 4.2 min.", "Our DFT code, r²SCAN single point, 2 runs (16 atoms, spin-polarised, light settings): 20 s (108 k-points) and 27 s (144 k-points) on 16 vCPUs (AMD EPYC).", "Our DFT code, r²SCAN relaxation (8 atoms, 288 k-points, 6 steps): 15 s on 16 vCPUs (AMD EPYC).", "Our DFT code, r²SCAN single point with band energies (8 atoms, 288 k-points, bands at 262 k-points): 16 s on 16 vCPUs (AMD EPYC).", "Our DFT code, r²SCAN single point with density of states (8 atoms, 135 k-points, 1,080-point k-mesh for the density of states): 26 s on 4 vCPUs (AMD EPYC).", "Our DFT code, r²SCAN+SOC single point with density of states (8 atoms, 135 k-points, 1,080-point k-mesh for the density of states): 35 s on 16 vCPUs (AMD EPYC).", "Together these used 50 vCPU-minutes."]}}